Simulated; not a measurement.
{"formula": "Rb3PuBr7", "space_group": "Cm", "property": "relaxed structure and formation energy", "method": {"name": "r²SCAN+rVV10", "program": "dft", "known_error": "On compounds of Pa to Cm in our tests, with or without rVV10, it missed over 50 measured formation enthalpies by 0.07 to 0.08 eV per atom and 147 volumes by 2.2% on average."}, "notes": ["A learned potential took the relaxation's first steps, and DFT finished it. No distortion of lower symmetry was looked for, except any that an order of spins or orbitals brings, so the crystal may be unstable against one.", "The values with spin–orbit coupling rest on a further run, with no atom moved and the spins started along c. All the others leave it out. With Pa to Cm we haven't tested the coupling's effect on the formation energy against measurement, and it can differ much between functionals and between programs.", "The hull is built from a list of measured and predicted phases of these elements, in the same method. Most of those were relaxed by a learned potential and then loosely by DFT, which in a few left the potential's cell as it was.", "In our tests the cohesive energies of Th to Cm missed by up to 1 eV per atom.", "The density takes Pu's mass number as 244.", "A label such as Rb1 counts that element's sites, in the structure's order.", "The formation energy is relative to bcc Rb, distorted δ-Pu (not its usual form, antiferromagnetic in r²SCAN+rVV10, unlike the real metal) and solid Br₂.", "Our list of phases has no other structure of this formula, so none was compared.", "A partly filled 5f shell has several states in r²SCAN, and a calculation can end in one that is up to 0.1 eV per atom above the lowest, with another gap and another ranking of the magnetic orders.", "The moments on plutonium are the spins alone, without the orbital moment, which opposes the spin and is usually as large or larger. The real moments on plutonium, and their order, may be quite different, or they may vanish.", "Plutonium has no stable isotope, so this crystal is radioactive.", "Its gap is called direct or indirect in the zone of the magnetic cell, which is twice as large as the crystal's primitive cell and folds its bands. r²SCAN puts the filled 5f levels of plutonium too high and the empty ones too low, so the real gap may be much wider than r²SCAN's, as it was by 1.5 to 2 eV in our tests of three dioxides.", "r²SCAN+rVV10 can choose the wrong magnetic order, or give one to a crystal that really has none."], "caution": "Some of these results are doubtful; see the notes after them.", "structure": {"cell": {"a": 9.356, "b": 10.394, "c": 9.207, "beta": 109.39}, "sites": [["Rb", "2a", 0, 0, 0], ["Rb", "4b", 0.0791, 0.2637, 0.5426], ["Pu", "2a", 0.4972, 0, 0.0674], ["Br", "2a", 0.3687, 0, 0.3038], ["Br", "2a", 0.604, 0, 0.8213], ["Br", "2a", 0.892, 0, 0.6152], ["Br", "4b", 0.1962, 0.3158, 0.2293], ["Br", "4b", 0.2972, 0.1828, 0.904]], "relaxed_in": "r²SCAN+rVV10", "before_relaxation": {"source": "a calculated one from the Alexandria database", "space_group": "Cm", "cell": {"a": 10.862, "b": 10.96, "c": 8.59, "beta": 109.83}, "sites": [["Rb", "2a", 0, 0, 0], ["Rb", "4b", 0.016, 0.2747, 0.5382], ["Pu", "2a", 0.4921, 0, 0.0285], ["Br", "2a", 0.3433, 0, 0.2391], ["Br", "2a", 0.651, 0, 0.8332], ["Br", "2a", 0.931, 0, 0.5988], ["Br", "4b", 0.1437, 0.3138, 0.2162], ["Br", "4b", 0.3382, 0.1778, 0.8267]]}}, "values": {"formation_energy_eV_per_atom": -1.804, "energy_above_hull_meV_per_atom": 57, "cohesive_energy_eV_per_atom": 3.31, "band_gap_eV": 0.8, "gap_is_direct": true, "least_direct_gap_eV": 0.8, "density_g_per_cm3": 4.17, "volume_Å3_per_atom": 38.39, "magnetic_order": "antiferromagnetic", "kind_of_order_is_decided_in_this_method": false, "net_moment_μB_per_formula_unit": 0.0, "formation_energy_with_spin_orbit_eV_per_atom": -1.812, "band_gap_with_spin_orbit_eV": 0.88, "dimensions_of_bonding": 3, "is_polar": true, "nearest_neighbours_Å": {"Pu–Br": 2.74, "Rb–Br": 3.35}, "neighbours": {"Rb1": "9 Br at 3.35 to 4.00 Å [2 more Br at 4.49 Å]", "Rb2": "7 Br at 3.38 to 3.87 Å", "Pu": "6 Br (4 at 2.74, 1 at 2.76 and 1 at 2.82 Å) [PuBr₆ octahedron, angles 85 to 95°]", "Br1, Br2 and Br5": "1 Pu at 2.74 to 2.82 Å and 3 Rb at 3.38 to 3.76 Å", "Br3": "5 Rb (1 at 3.35, 2 at 3.44 and 2 at 3.71 Å)", "Br4": "1 Pu at 2.74 Å and 3 Rb (1 at 3.45, 1 at 3.87 and 1 at 4.00 Å)"}, "lowest_mixture_of_other_formulas": [{"formula": "Rb2PuBr6", "space_group": "P6_3mc", "share_of_atoms": 0.818, "formation_energy_eV_per_atom": -1.833, "structure_is_by_analogy": true}, {"formula": "RbBr", "space_group": "Pm-3m", "share_of_atoms": 0.182, "formation_energy_eV_per_atom": -1.985, "structure_is_from": "the Materials Project"}], "energy_above_that_mixture_meV_per_atom": 57}, "notes_on_the_results": {"notes": ["The crystal's relaxation moved far from the starting structure.", "The RbBr in the mixture lies 3 meV per atom below its usual form, which is in space group Fm-3m (COD 9009737).", "The magnetic order is undecided, since the lowest states are too close to rank with confidence."]}, "run_times": {"relaxation_and_ground_state": ["The learned potential PET-OMat, first guess at the structure, which DFT may not use (11 atoms): 12 s on 4 vCPUs (AMD EPYC).", "r²SCAN+rVV10 single point (11 atoms, 18 k-points, spin-polarised): 3.8 min on 4 vCPUs (Intel Xeon).", "r²SCAN+rVV10 single point, 17 runs (spin-polarised): from 32 s (11 atoms, 72 k-points, light settings) to 11 min (22 atoms, 32 k-points, light settings) on 16 vCPUs, summing to 39 min.", "r²SCAN+rVV10 relaxation, 6 runs (spin-polarised): from 2.2 min (11 atoms, 96 k-points, 2 steps) to 25 min (22 atoms, 24 k-points, 13 steps) on 16 vCPUs (Intel Xeon), summing to 85 min.", "r²SCAN+rVV10 single point with band energies, 3 runs (22 atoms, spin-polarised): from 6.1 min (24 k-points, bands at 15 k-points) to 18 min (64 k-points, bands at 92 k-points) on 16 vCPUs, summing to 34 min.", "r²SCAN+rVV10+SOC single point with band energies (22 atoms, 24 k-points, bands at 15 k-points): 15 min on 16 vCPUs (Intel Xeon).", "Together these used 47 vCPU-hours."]}}